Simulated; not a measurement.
{"formula": "Cu2In", "space_group": "P6_3/mmc", "property": "orbital make-up of the electronic states", "method": {"name": "r²SCAN, with Löwdin's projections of the states", "program": "our DFT code", "known_error": "In our tests on 61 crystals, our DFT code and VASP agreed within 0.05 eV on a centre and 1 point on a share nine times in ten, but another choice of orbitals often changes a share by 10 to 60% of itself, and typically moves a centre by 0.1 eV, or by 0.3 for an early metal's d and 0.7 for a metal's p."}, "notes": ["Our DFT code projects the states on free atoms' orbitals, made orthogonal by Löwdin's method, and our own script averages over energy, so counts and shares are approximate.", "A shell's centre is the mean energy of the middle 80% of its filled states, over all its element's atoms, and its marks are the means around their 10% and 90% points. Its count includes its share of the bonds, so a formally empty shell has one too.", "Energies are from the Fermi level, and states are counted down to −12 eV, or −17 for In 5s and In 5p. A shell may have gaps between its marks, so its centre is a mean and needn't be a level. Weight in a distant band can pull a mark far out, and the centre too.", "Densities of states are of both spins, and are converged to about 5%, except beside narrow peaks and in dips. Those at the Fermi level are averaged over about 0.1 eV, so beside a steep edge they take in its tail.", "The rest of the states lies in shells that aren't named, such as most elements' outer s, or in no orbital, as between the atoms. Most metals' empty p shells aren't projected on, so their neighbours' counts and shares take in part of that weight.", "These states are calculated without spin–orbit coupling, which would split In 5p.", "The remaining notes are on the crystal's structure and ground state.", "A real form can lie above another if it is made at high pressure or temperature. DFT can also misrank two forms, as r²SCAN puts rutile above anatase, and hcp Co above bcc."], "caution": "The crystal's structure or ground state is in some doubt; see the notes after the results.", "values": {"filled_shells": {"Cu 3d": {"electrons_per_atom": 9.8, "centre_eV": -3.51, "lower_mark_eV": -4.5, "upper_mark_eV": -2.6}, "In 5s": {"electrons_per_atom": 1.3, "centre_eV": -6.53, "lower_mark_eV": -9.4, "upper_mark_eV": -1.7}, "In 5p": {"electrons_per_atom": 2.7, "centre_eV": -3.85, "lower_mark_eV": -7.7, "upper_mark_eV": -0.9}}, "states_at_the_fermi_level_per_eV_per_atom": 0.18, "mean_states_per_eV_per_atom_in_ranges_from_the_fermi_level": {"−1.5 to 0 eV": 0.27, "−0.3 to 0 eV": 0.19, "0 to 0.3 eV": 0.18, "0 to 1.5 eV": 0.24}, "shares_at_the_fermi_level_percent": {"In 5p": 50, "Cu 3d": 20, "In 5s": 11, "the rest": 20}, "states_at_the_fermi_level_per_eV_per_atom_of_its_element": {"Cu 3d": 0.053, "In 5s": 0.057, "In 5p": 0.27}}, "structure": {"cell": {"a": 4.405, "c": 5.31}, "sites": [["Cu", "2a", 0, 0, 0], ["Cu", "2c", "1/3", "2/3", 0.25], ["In", "2d", "1/3", "2/3", 0.75]], "relaxed_in": "r²SCAN", "starting_structure": "a calculated one from the Materials Project"}, "ground_state": {"method": "r²SCAN", "program": "our DFT code", "energy_above_hull_meV_per_atom": 104, "magnetic_order": "none"}, "notes_on_the_results": {"notes": ["Within 1.5 eV of the Fermi level the density of states, per eV and atom and averaged over about 0.1 eV, is highest (0.42) at the lower end of that range. Within 1.5 eV of the Fermi level it is lowest (0.18) at +0.15 eV.", "The remaining notes are on the crystal's structure and ground state.", "Another structure of this formula, one from Alexandria in space group Fd-3m, lies 102 meV per atom below the crystal."]}, "run_times": {"this_property": ["Our DFT code, r²SCAN single point with density of states (6 atoms, 567 k-points, 3,757-point k-mesh for the density of states): 21 s on 4 vCPUs (AMD EPYC)."]}}